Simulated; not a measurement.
{"formula": "SrVO3", "space_group": "Pm-3m", "property": "a calculation that gave no result", "of": {"calculation": "a core-hole calculation", "settings": {"element": "V", "functional": "hse06"}}, "method": {"name": "a core-hole calculation in HSE06, for the crystal as relaxed in r²SCAN+U (U = 1 eV on V)", "program": "dft"}, "notes": ["The remaining notes are on the crystal's structure and ground state.", "A real form can lie above another if it is made at high pressure or temperature. DFT can also misrank two forms, as r²SCAN puts rutile above anatase, and hcp Co above bcc.", "r²SCAN+U can choose the wrong magnetic order, or give one to a crystal that really has none.", "A U can give moments to a compound with one d electron that really has none, as it does the metal SrVO₃, and VO₂, whose ions really pair."], "caution": "The crystal's structure or ground state is in some doubt; see the notes after the results.", "structure": {"cell": {"a": 3.844}, "sites": [["Sr", "1a", 0, 0, 0], ["V", "1b", 0.5, 0.5, 0.5], ["O", "3c", 0, 0.5, 0.5]], "relaxed_in": "r²SCAN+U (U = 1 eV on V)", "starting_structure": "a measured one from the Crystallography Open Database"}, "ground_state": {"method": "r²SCAN+U", "program": "dft", "energy_above_hull_meV_per_atom": 12, "magnetic_order": "ferromagnetic"}, "notes_on_the_results": {"notes": ["The DFT code gave no binding energy, since with the hole the supercell's moments or occupations changed by more than it allows for a hole.", "The remaining notes are on the crystal's structure and ground state.", "The crystal lies 12 meV per atom above another structure of this formula, one built by analogy with a form of CaVO₃, in space group Cmmm.", "The V ions lie on a symmetry axis and, by a rough count from the net moment, may have their d level partly filled, and no run started from a Jahn–Teller distortion that alternates from ion to ion. So r²SCAN+U could have missed a gap that needs such a distortion, or an order of the orbitals or charges.", "The crystal comes out as a metal with its U, which suits insulators: a U favours moments, and an order of charges or orbitals that would open a gap can be missed."]}, "run_times": {"this_calculation": ["HSE06 single point (5 atoms, 432 k-points, spin-polarised): 66 s on 16 vCPUs (AMD EPYC).", "HSE06 ΔSCF core-level binding energy from a ground state and a core-hole run, with its final state rejected (40 atoms, 54 k-points, spin-polarised): 31 min on 16 vCPUs (AMD EPYC).", "Together these used 8.6 vCPU-hours."]}}